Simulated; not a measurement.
{"material": "amorphous Si₃₇B₃₃Al₃₀ oxide", "nominal_atomic_percent": {"Al": 11.17, "B": 12.29, "O": 62.76, "Si": 13.78}, "how_its_cells_were_made": "The learned potential PET-MAD-S 1.6 cooled 6 melts of about 102 atoms (starting temperature 4200 to 4500 K) at 120 K/ps, with its pressure corrected to DFT's, to 45% of their starting temperature, and then to 300 K in a few ps. VASP, in r²SCAN+rVV10 without spin, then relaxed each glass's atoms and volume at 0 K. Springs kept the hot anions from pairing. So fast a quench leaves more disorder than a real glass has, and the composition may really crystallise or unmix.", "cell": "Number 6 of 6. One cell's values scatter about the glass's.", "atoms_in_the_cell": {"Al": 12, "B": 12, "O": 64, "Si": 14}, "structure": {"method": "A learned potential's quench, last relaxed in r²SCAN+rVV10 by our DFT code.", "cubic_cell_side_angstrom": 10.825, "positions_angstrom": {"Al": [[5.36, 3.06, 0.67], [0.61, 1.39, 6.84], [1.52, 5.24, 3.99], [10.46, 10.72, 9.39], [6.89, 3.76, 3.15], [5.82, 1.87, 5.6], [3.89, 7.29, 10.72], [6.64, 5.6, 9.61], [3.54, 5.86, 6.43], [8.37, 7.78, 5.06], [0.29, 4.5, 0.86], [6.01, 9.86, 6.21]], "B": [[4.28, 0.63, 1.13], [2.19, 2.91, 10.4], [2.43, 8.41, 6.54], [2.8, 3.73, 1.92], [5.78, 7.21, 5.03], [5.78, 4.35, 7.38], [10.58, 1.09, 2.71], [8.17, 1.35, 6.32], [9.31, 5.14, 4.34], [9.29, 2.64, 4.28], [5.56, 6.41, 2.67], [1.44, 4.07, 6.43]], "O": [[2.7, 7.2, 7.05], [0.09, 8.58, 2.1], [1.24, 4.71, 7.62], [10.66, 9.17, 8.36], [6.19, 5.26, 2.59], [2.49, 6.67, 3.64], [10.27, 2.16, 3.51], [2.34, 4.78, 5.59], [5.86, 9.24, 7.85], [4.85, 1.48, 0.24], [0.87, 2.92, 6.08], [4.33, 4.84, 7.75], [8.57, 8.06, 9.56], [5.79, 3.27, 6.64], [8.44, 6.08, 4.68], [4.11, 3.58, 1.75], [3.42, 9.35, 6.39], [7.05, 3.18, 1.36], [3.05, 0.04, 0.92], [0.63, 10.3, 10.72], [3.0, 3.32, 9.41], [1.16, 8.72, 6.1], [8.17, 1.64, 7.65], [0.19, 4.62, 9.98], [10.56, 1.49, 8.51], [2.09, 3.97, 3.01], [6.11, 2.57, 4.07], [3.47, 9.05, 3.06], [10.43, 0.04, 6.32], [2.17, 0.74, 7.06], [3.17, 5.9, 10.0], [7.94, 5.14, 10.63], [5.69, 7.08, 9.78], [10.2, 6.46, 8.21], [4.0, 8.81, 9.89], [5.32, 4.32, 10.14], [8.91, 2.11, 5.46], [8.5, 9.07, 1.15], [8.8, 8.69, 3.69], [0.93, 1.13, 2.02], [7.17, 0.54, 5.87], [5.45, 9.95, 4.55], [9.7, 0.06, 2.62], [3.14, 0.37, 4.5], [8.63, 3.87, 3.91], [1.62, 1.72, 10.36], [0.49, 6.0, 1.68], [9.32, 8.41, 6.35], [5.72, 7.33, 3.65], [4.86, 0.37, 2.34], [2.37, 7.7, 1.11], [4.52, 6.86, 1.73], [6.49, 9.49, 10.37], [9.59, 3.88, 7.93], [8.53, 2.62, 10.03], [4.79, 0.69, 6.47], [1.94, 3.69, 0.74], [8.83, 10.65, 9.86], [4.99, 6.32, 5.63], [6.74, 5.05, 7.97], [0.22, 7.59, 10.41], [10.65, 5.15, 4.39], [6.7, 8.05, 5.66], [9.65, 3.72, 1.32]], "Si": [[3.29, 0.14, 6.12], [8.34, 3.71, 0.41], [1.56, 0.52, 0.65], [4.26, 10.36, 3.6], [9.47, 9.3, 2.41], [3.2, 7.58, 2.56], [0.7, 7.48, 1.11], [3.89, 4.66, 9.35], [10.58, 9.3, 6.63], [9.18, 2.46, 8.58], [10.71, 4.94, 8.46], [10.09, 7.76, 9.13], [5.5, 8.75, 9.31], [8.08, 9.38, 10.46]]}}, "density": {"method": "The volume that VASP's r²SCAN+rVV10 gave after the learned potential's quench.", "known_error": "It was 4% from the measured density (root mean square) in 45 oxide glasses and dense films.", "g_per_cm3": 2.45}, "thermal_conductivity": {"method": "Calculated by the harmonic theory of Allen and Feldman, in r²SCAN+rVV10 without spin, by our plane-wave PAW DFT code. That relaxed the cell's atoms again at its volume, to 0.003 eV/Å, and found its force constants by perturbation theory, at 500 eV and Γ. They were interpolated to 4×4×4 wavevectors, with the long-ranged forces of the Born charges. A mode's diffusivity sums its couplings to the others by the heat flux, and we gave that sum's delta function a Gaussian's standard deviation of 1.6 meV, which is four spacings of the lower half of the modes. The modes have Bose–Einstein statistics, and the structure is frozen at every temperature. Anharmonicity, the long free paths of sound waves, any electrons' heat and a film's interfaces are left out.", "known_error": "It usually reads low, and it failed its check on films. For about 55 bulk oxide glasses at room temperature, it gave a median 0.8 of the measured value, and 0.65 to 1.1 for eight in ten. About a quarter of those were measured as diffusivities, which we multiplied by our own heat capacities. For 19 oxide and nitride films the median was 0.8 too, but that range was 0.5 to 1.6, and it predicted the changes between one laboratory's films no better than assuming none. In–Zn and In–Ga–Zn oxides read 0.45 to 0.75, and no oxide of Hf or Zr could be checked. Other temperatures are nearly unchecked, and the cold values can be much lower still, as Si₃N₄'s was at 100 K.", "at_300_k_w_per_m_k": 0.857, "along_x_y_and_z_at_300_k_w_per_m_k": [0.833, 0.85, 0.888], "by_temperature_w_per_m_k": {"100 K": 0.41, "150 K": 0.578, "200 K": 0.699, "250 K": 0.789, "300 K": 0.857, "400 K": 0.95, "500 K": 1.01, "600 K": 1.05}}, "dielectric_response": {"method": "Perturbation theory in r²SCAN+rVV10 by our DFT code, on a shifted 2×2×2 mesh, with the ions' part from the harmonic modes at Γ. One soft mode can dominate that part in a cell.", "known_error": "These weren't themselves checked against measurements. In 356 oxide cells both constants were a median 2% above those of a method in VASP, whose static constant erred by about 25% against measured oxides. That one was 1.6 to 1.8 times too high for five of nine films with much La or Zr, and only 0.4 to 0.6 of the four highest measured constants, those of Nb₂O₅, SrTa₂O₆, LaLuO₃ and a bismuth borate.", "electronic_dielectric_constant": 2.39, "static_dielectric_constant": 5.24, "mean_born_charges_e": {"Al": 2.8, "B": 2.27, "O": -1.65, "Si": 3.18}}, "run_times": ["r²SCAN+rVV10 relaxation, perturbation theory with a field and Allen–Feldman sums in our DFT code (102 atoms): 467 s on 16 vCPUs (AMD EPYC)."]}